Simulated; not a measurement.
{"formula": "PbAcAgS3", "space_group": "P2_1/m", "property": "relaxed structure and formation energy", "method": {"name": "r²SCAN+rVV10", "program": "dft", "known_error": "On compounds with a large volume per atom in our tests, it missed measured formation enthalpies by 0.06 eV per atom and volumes by 1.7% on average."}, "notes": ["A learned potential took the relaxation's first steps, and DFT finished it. No distortion of lower symmetry was looked for, except any that an order of spins or orbitals brings, so the crystal may be unstable against one.", "The values with spin–orbit coupling rest on a further run, with no atom moved. All the others leave it out. In our tests on four compounds of Pb, formation energies lay 0.12 eV per atom below measured enthalpies on average without the coupling, and 0.03 below with it.", "The hull is built from a list of measured and predicted phases of these elements, in the same method. Most of those were relaxed by a learned potential and then loosely by DFT, which in a few left the potential's cell as it was.", "In our tests the cohesive energies of 22 transition metals missed by 0.4 eV per atom on average, and a compound carries its elements' errors in proportion.", "Without spin–orbit coupling, which lowers free atoms of Tl, Pb, Bi and Po, the cohesive energy is too high.", "A label such as S1 counts that element's sites, in the structure's order.", "The formation energy is relative to fcc Ag, fcc Pb, fcc Ac and orthorhombic S₈.", "Our list of phases has no other structure of this formula, so none was compared.", "Actinium has no stable isotope, so this crystal is radioactive.", "r²SCAN+rVV10 puts Cu's and Ag's filled d levels too high, so such a compound's gap is typically 0.6 to 1.1 eV too narrow, and can close.", "With spin–orbit coupling a gap in r²SCAN+rVV10 is usually too narrow, so it needn't be nearer the real one than the gap without."], "values": {"formation_energy_eV_per_atom": -1.282, "energy_above_hull_meV_per_atom": 66, "cohesive_energy_eV_per_atom": 4.51, "band_gap_eV": 2.25, "gap_is_direct": false, "least_direct_gap_eV": 2.27, "density_g_per_cm3": 6.81, "volume_Å3_per_atom": 25.96, "magnetic_order": "none", "formation_energy_with_spin_orbit_eV_per_atom": -1.236, "band_gap_with_spin_orbit_eV": 2.06, "least_direct_gap_with_spin_orbit_eV": 2.09, "dimensions_of_bonding": 3, "is_polar": false, "nearest_neighbours_Å": {"Ag–S": 2.59, "Pb–S": 2.82, "Ac–S": 3.03}, "neighbours": {"Ag": "4 S (1 at 2.59, 2 at 2.61 and 1 at 2.72 Å), 2 Ag at 2.89 Å, 2 Pb at 3.41 Å and 1 Ac at 3.49 Å [AgS₄ tetrahedron, angles 89 to 118°]", "Pb": "6 S at 2.82 to 3.13 Å and 2 Ag at 3.41 Å [PbS₆ octahedron, uneven bonds, angles 83 to 96°]", "Ac": "7 S at 3.03 to 3.10 Å, 3 Ag (1 at 3.49 and 2 at 3.80 Å) and 2 Ac at 4.10 Å", "S1": "1 Ag at 2.59 Å, 2 Pb at 3.05 Å and 3 Ac (2 at 3.07 and 1 at 3.10 Å)", "S2": "3 Pb (1 at 2.82 and 2 at 2.94 Å) and 2 Ac at 3.03 Å", "S3": "3 Ag (2 at 2.61 and 1 at 2.72 Å), 2 Ac at 3.06 Å and 1 Pb at 3.13 Å"}, "lowest_mixture_of_other_formulas": [{"formula": "AcAgS2", "space_group": "P2_1/c", "share_of_atoms": 0.667, "formation_energy_eV_per_atom": -1.686, "structure_is_from": "Alexandria"}, {"formula": "PbS", "space_group": "Fm-3m", "share_of_atoms": 0.333, "formation_energy_eV_per_atom": -0.671, "structure_is_from": "the Materials Project"}], "energy_above_that_mixture_meV_per_atom": 66}, "structure": {"cell": {"a": 8.605, "b": 4.104, "c": 9.026, "beta": 102.29}, "sites": [["Ag", "2e", 0.0974, 0.25, 0.0868], ["Pb", "2e", 0.6583, 0.25, 0.6664], ["Ac", "2e", 0.1768, 0.25, 0.7231], ["S", "2e", 0.0918, 0.25, 0.3721], ["S", "2e", 0.5888, 0.25, 0.3463], ["S", "2e", 0.7735, 0.25, 0.0198]], "relaxed_in": "r²SCAN+rVV10", "before_relaxation": {"source": "a calculated one from the Alexandria database", "space_group": "P2_1/m", "cell": {"a": 8.712, "b": 4.123, "c": 9.084, "beta": 100.61}, "sites": [["Ag", "2e", 0.0995, 0.25, 0.0864], ["Pb", "2e", 0.6537, 0.25, 0.6676], ["Ac", "2e", 0.1691, 0.25, 0.7191], ["S", "2e", 0.0947, 0.25, 0.3717], ["S", "2e", 0.5966, 0.25, 0.3519], ["S", "2e", 0.7779, 0.25, 0.0273]]}}, "notes_on_the_results": {"notes": ["Through its 4 S, Ag shares edges with 2 Ag, 2 Pb and 3 Ac, and corners with 2 Ag (Ag–S–Ag 104°), 1 Pb and 3 Ac. Through its 6 S, Pb shares edges with 2 Ag, 4 Pb and 4 Ac, and corners with 1 Ag and 6 Ac. Through its 7 S, Ac shares faces with 2 Ac, edges with 3 Ag, 4 Pb and 2 Ac, and corners with 3 Ag and 6 Pb.", "No moments survive from a start with parallel spins.", "The band gap is indirect, from Γ to a point near k = (0.03, 0, −0.11). At their nearest, the two edges' k-points lie 0.08 Å⁻¹ apart. The least direct gap lies at a point near k = (0, 0, 0.08). Here k is in the reciprocal axes of the conventional cell."]}, "run_times": {"relaxation_and_ground_state": ["The learned potential PET-MAD, first guess at the structure, which DFT may not use (12 atoms): 14 s on 4 vCPUs (Intel Xeon).", "r²SCAN+rVV10 single point, 2 runs (12 atoms): 25 s (24 k-points) and 98 s (36 k-points, spin-polarised) on 4 vCPUs (Intel Xeon).", "r²SCAN+rVV10 single point (12 atoms, 140 k-points): 16 s on 16 vCPUs (Intel Xeon).", "r²SCAN+rVV10 relaxation (12 atoms, 36 k-points, 7 steps): 69 s on 16 vCPUs (Intel Xeon).", "r²SCAN+rVV10 single point with band energies, 2 runs (12 atoms, 36 k-points): 18 s (bands at 37 k-points) and 22 s (bands at 72 k-points) on 16 vCPUs (Intel Xeon).", "r²SCAN+rVV10 single point with band energies, 2 runs (12 atoms, 36 k-points): 38 s (bands at 15 k-points) and 40 s (bands at 21 k-points) on 4 vCPUs (Intel Xeon).", "r²SCAN+rVV10+SOC single point with band energies, 2 runs (12 atoms, 24 k-points): 50 s (bands at 12 k-points) and 17 min (with a search for the band edges over many further k-points) on 16 vCPUs (Intel Xeon).", "Together these used 5.6 vCPU-hours."]}}